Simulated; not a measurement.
{"property": "formation energy and charge levels of a defect in a 2D semiconductor or insulator", "host": "monolayer MoTe₂ (2H)", "formula": "MoTe2", "defect": "an adatom of Te", "symbol": "Te_ad", "series": ["Adatoms on monolayer MoTe₂, with what is put in changing", "Monolayers with Te as an adatom, with the host changing"], "method": "Plane-wave PAW DFT in our DFT code, on a free-standing monolayer that repeats only in its plane, with no symmetry and no vibrations. r²SCAN+rVV10 made 73 rough relaxations in a cell of 36 sites at one k-point, from different sites, remade bonds, random moves and net spins, and from the lowest neutral shapes among 120 relaxations in the learned potential PET-MAD and in another. r²SCAN+rVV10 relaxed the lowest few at each charge in the main cell of 108 sites at Γ, and HSE06, which has no dispersion here, relaxed the lowest few of those, and each charge's shape at the next. r²SCAN+rVV10 also tried HSE06's lowest. rev-vdW-DF2 relaxed only r²SCAN+rVV10's lowest, or failing that HSE06's. Each of these three functionals has its own lattice, which is held. Forces were brought under 0.025 eV/Å. The charges from −2 to +2 were tried. The screened hybrid is a single point on HSE06's structure. It is r²SCAN with a share of exact exchange that follows the sheet's calculated screening, from 5% at short range to 100% at long range. Spin–orbit coupling is only in the values that name it, which are single points with any moment along the normal. Each listed charge's lowest state in the main cell was tested by our DFT code's search for lower electronic states. A charged cell is corrected to a lone defect by our own form of the dielectric-slab correction (after Komsa and others, Phys. Rev. X 4, 031044), with r²SCAN+rVV10's static polarisabilities and the far atoms' potentials.", "lab_check_and_known_error": "This kind missed its lab check for levels, sites and ionisation energies, and passed it for the type of doping. The levels were measured by tunnelling in Mo and W dichalcogenides on substrates, while these sheets are free, and are themselves uncertain by 0.1 to 0.35 eV. With spin–orbit shifts added, HSE06's one-electron levels missed 21 measured depths by 0.30 eV on average (14% of the gap, against a mark of 10%), mostly by being shallower, and ordered 87% of clearly different pairs rightly. Its charge transition levels missed 12 by 0.29 eV (15%), the screened hybrid's by 0.27 (14%), and both ordered only 55% rightly. HSE06 had the measured type of doping in 24 of 26 cases, and the site, shape or spin in 10 of 14, some of them measured on thicker crystals, and two hosts' ionisation energies missed by 3% on average. Before doubtful measurements were set aside those were 25 of 29, 10 of 15 and, for three hosts, 6%. No formation energy was checked against a measurement. In r²SCAN+rVV10, and mostly in Mo and W dichalcogenides, a cell about twice as large moved formation energies and levels by 0.02 eV on average (under 1% of the mean energy or gap), though a shallow carrier's can move by 0.2. In that functional VASP repeated 49 formation energies to 0.02 eV on average (0.7% of their mean size), and 99 levels to under 0.01 eV (0.3% of the gap). In 59 cases from across this kind, a search with three times the starts found an HSE06 state that was over 0.1 eV lower (4% of a typical gap) at 10 of 195 charges, by up to 0.85 eV, though at none in a Mo or W dichalcogenide.", "definitions": "A defect counts as named while its guests stay near their sites and no other atom leaves its own by most of a bond. Other defects of the same atoms, such as swaps, weren't searched in full. Charge transition levels are thermodynamic, between the lowest shapes and spins found at each charge, and include the weakly screened energy of charging a sheet in vacuum. Of the band gaps, only the screened hybrid's and G₀W₀'s have that energy too, so a level just beyond another method's edge (a negative depth) can be inside a free sheet's gap. The screened hybrid's depths can be a few tenths of an eV too large, as its gap is mostly wider than G₀W₀'s and lacks spin–orbit coupling. A substrate or a dielectric would narrow the gap, and make donors and acceptors shallower. A carrier spreads over the cell if its mean weight on the outer half of the atoms is over 60% of that on all. A charge that is only such a carrier isn't counted, and a method that doesn't hold a charge has no value for its levels. A defect that is positive at mid-gap acts as a donor, and one that is negative as an acceptor, while a neutral one may still be a deep trap. There two charges are given where a level lies within 0.1 eV, and a neutral defect's spread carrier counts as given up. The screening length is 2π times the in-plane polarisability. One-electron levels are Kohn–Sham eigenvalues above that method's valence band, aligned by the far atoms with no charge correction. They're among the ten bands on either side of the last filled one, less those that spread over the cell. Without spin or spin–orbit coupling each holds two electrons. HSE06's solid reservoirs have r²SCAN+rVV10's cells, which are scaled to its own minimum unless they hold layers, chains or molecules. In a limit that is rich in one of the host's elements, the monolayer sets the other's, and no further compound is considered. A method in which the monolayer is unstable against its elements has no such limits. Heights count from the bent sheet, and nearest atoms are in Å from the defect's middle, with z along the normal. Moments are Hirshfeld's. A small v is a vacancy.", "notes": ["Te_ad(-1) has opposed moments in HSE06, which favours them, so it may be a broken-symmetry stand-in for the true spin state. Its largest moment is 0.8 μB there, and 0.6 in r²SCAN+rVV10.", "At the charge +2, r²SCAN+rVV10 didn't hold a further hole at the defect.", "At the charge +1, r²SCAN+rVV10 didn't hold a further hole at the defect.", "In HSE06 the level to the charge -2 lies well inside the conduction band, and isn't listed.", "In HSE06 and the screened hybrid the charge -1 is stable over less than 0.15 eV, which is within the method's error."], "host_values": {"lattice_constants_Å": {"HSE06": [3.512], "r²SCAN+rVV10": [3.54], "rev-vdW-DF2": [3.538]}, "bonds_in_HSE06_Å": {"Mo–Te": [2.7]}, "band_gap_eV": {"HSE06": 1.57, "screened hybrid": 1.9, "r²SCAN+rVV10": 1.17, "rev-vdW-DF2": 1.11, "r²SCAN+rVV10 with spin–orbit coupling": 1.04, "G₀W₀ from r²SCAN, on HSE06's structure": 1.67}, "valence_band_from_the_vacuum_eV": {"HSE06": -5.22, "screened hybrid": -5.4, "r²SCAN+rVV10": -5.08, "rev-vdW-DF2": -5.08, "r²SCAN+rVV10 with spin–orbit coupling": -4.95}, "static_screening_length_in_r²SCAN+rVV10_Å": 67.6, "carriers_trapped_by_the_perfect_sheet": {"about": "In the same cells and methods, the sheet with no defect was searched for a pair of holes or of electrons that traps itself, from joined atoms and broken bonds, and in HSE06 for a single carrier, from a few distortions. A positive depth means that they are lower trapped than in the band, and a negative one that the state is metastable. No barrier to trapping was calculated, and none of this was checked against a measurement.", "states": [{"carriers": "an electron", "structure_in_HSE06": "No bond is made or broken. The largest moment is 0.78 μB, on Mo.", "transition": "(0/-1)", "below_the_conduction_band_eV": {"HSE06": -0.06, "screened hybrid": 0.02}}, {"carriers": "two electrons", "structure_in_HSE06": "No bond is made or broken. The largest moment is 0.80 μB, on Mo.", "transition": "(0/-2)", "below_the_conduction_band_eV": {"HSE06": -0.33, "screened hybrid": -0.24}}]}, "formation_energy_eV_per_formula_unit": {"HSE06": -1.0, "r²SCAN+rVV10": -0.66, "rev-vdW-DF2": -0.53}}, "formation_energy_when_neutral_eV": {"from solid Te (P3_121)": {"HSE06": 1.12, "r²SCAN+rVV10": 1.15, "rev-vdW-DF2": 1.17}, "Mo-rich": {"HSE06": 1.62, "r²SCAN+rVV10": 1.48, "rev-vdW-DF2": 1.43}, "Te-rich": {"HSE06": 1.12, "r²SCAN+rVV10": 1.15, "rev-vdW-DF2": 1.17}}, "energy_released_as_the_free_neutral_atom_joins_the_sheet_eV": {"HSE06": 1.06, "r²SCAN+rVV10": 1.35, "rev-vdW-DF2": 1.48}, "charge_with_the_Fermi_level_at_mid_gap": {"HSE06": "0", "screened hybrid": "0", "r²SCAN+rVV10": "0", "rev-vdW-DF2": "0"}, "charges_stable_within_the_gap": {"HSE06": [0, -1], "screened hybrid": [0, -1]}, "charge_transition_levels": [{"transition": "(0/-1)", "from_the_vacuum_eV": {"HSE06": -3.7, "screened hybrid": -3.63, "r²SCAN+rVV10": -3.7, "r²SCAN+rVV10 with spin–orbit coupling": -3.68}, "above_the_valence_band_eV": {"HSE06": 1.52, "screened hybrid": 1.77, "r²SCAN+rVV10": 1.38, "r²SCAN+rVV10 with spin–orbit coupling": 1.26}, "below_the_conduction_band_eV": {"HSE06": 0.05, "screened hybrid": 0.14, "r²SCAN+rVV10": -0.2, "r²SCAN+rVV10 with spin–orbit coupling": -0.22}, "notes_on_the_results": {"caution": ["In HSE06 and the screened hybrid the perfect sheet's own level for trapped electrons is deeper than this one or within 0.2 eV of it, so in this step the defect holds them little better, if at all."]}}], "agreement_of_the_methods": "HSE06, r²SCAN+rVV10 and rev-vdW-DF2 agree on the sign of the formation energy from the elements, and span 0.05 eV, or 4% of the largest. HSE06, screened hybrid, r²SCAN+rVV10 and rev-vdW-DF2 agree on its charge at mid-gap. From the vacuum, the 3 functionals' (0/-1) levels span 0.07 eV, or 4% of HSE06's gap.", "states": [{"charge": 0, "method": "HSE06", "net_spin_μB": 0, "structure": "One Te lies 2.47 Å beyond the sheet's outer plane of atoms, in line with a site of Te along the normal, with 1 Te at 2.63 Å.", "Bader_charges_e": ["Te -0.28"], "one_electron_levels_in_the_gap_eV": {"HSE06": [], "r²SCAN+rVV10 with spin–orbit coupling": []}, "nearest_atoms": ["Te 0.00 0.00 4.25", "Te 0.00 0.00 1.63", "Te -1.76 -3.05 1.81", "Te -3.52 0.01 1.81", "Te -1.76 3.05 1.81", "Te 1.76 -3.05 1.81", "Te 1.77 3.05 1.81", "Te 3.53 0.01 1.81"]}, {"charge": -1, "method": "HSE06", "net_spin_μB": 1, "structure": "One Te lies 2.43 Å beyond the sheet's outer plane of atoms, in line with a site of Te along the normal, with 1 Te at 2.65 Å.", "largest_moments_μB": ["Mo 0.75", "Mo 0.74", "Mo -0.43", "Mo -0.08", "Mo -0.08", "Mo -0.06", "Mo -0.06"], "Bader_charges_e": ["Te -0.38"], "one_electron_levels_in_the_gap_eV": {"HSE06": ["0.68: up, filled, 67% on Mo, 33% on Te", "0.22: down, filled, 65% on Mo, 35% on Te"], "r²SCAN+rVV10 with spin–orbit coupling": ["0.06: filled", "0.14: filled", "0.75: filled"]}, "charge_correction_eV": 0.73, "nearest_atoms": ["Te 0.00 0.00 4.21", "Te -0.01 0.11 1.56", "Te 1.75 -2.98 1.81", "Te -1.76 -2.98 1.81", "Te 3.58 0.04 1.86", "Te -3.60 0.04 1.86", "Te 1.76 3.12 1.79", "Te -1.77 3.12 1.79"], "next_states_found": [{"higher_by_eV": {"HSE06": 0.32}, "net_spin_μB": 1, "structure": "One Te lies 2.61 Å beyond the sheet's outer plane of atoms, leaning from its nearest atom, with 1 Te at 2.82 Å."}]}], "run_times": ["r²SCAN+rVV10 single point in our DFT code (36 atoms): 14 s on 4 vCPUs (AMD EPYC).", "r²SCAN+rVV10 rough relaxations of the search, up to eight in turn, in our DFT code, 14 runs (37 atoms): 70 to 2,183 s each on 4 vCPUs (AMD EPYC).", "relaxations with a learned potential, and not DFT (37 atoms): 6 s on one shared H100.", "relaxations with the learned potential PET-MAD, and not DFT (37 atoms): 61 s on 16 vCPUs (AMD EPYC).", "r²SCAN+rVV10 single point in our DFT code, 5 runs (108 to 109 atoms): 43 to 94 s each on 16 vCPUs (AMD EPYC).", "r²SCAN+rVV10 relaxation in our DFT code, 11 runs (109 atoms): 59 to 362 s each on 16 vCPUs (AMD EPYC, Intel Xeon).", "HSE06 single point in our DFT code (108 atoms): 14 s on one H100.", "HSE06 relaxation in our DFT code, 6 runs (109 atoms): 199 to 1,806 s each on 16 vCPUs (AMD EPYC, AMD EPYC 9755, Intel Xeon).", "HSE06 relaxation in our DFT code, 2 runs (109 atoms): 15 to 36 s each on one H200.", "HSE06 search for a lower electronic state in our DFT code, 2 runs (109 atoms): 53 to 65 s each on one H200.", "r²SCAN+rVV10 search for a lower electronic state in our DFT code, 3 runs (109 atoms): 289 to 2,181 s each on 16 vCPUs (AMD EPYC).", "screened hybrid single point in our DFT code (108 atoms): 31 s on one H200.", "screened hybrid single point with a search for a lower electronic state in our DFT code, 2 runs (109 atoms): 58 to 149 s each on one H200.", "rev-vdW-DF2 single point in our DFT code (108 atoms): 26 s on 16 vCPUs (AMD EPYC).", "rev-vdW-DF2 relaxation with a search for a lower electronic state in our DFT code, 3 runs (109 atoms): 62 to 320 s each on 16 vCPUs (AMD EPYC).", "r²SCAN+rVV10 spin–orbit single point in our DFT code (108 atoms): 15 s on one H200.", "r²SCAN+rVV10 spin–orbit single point with a search for a lower electronic state in our DFT code, 2 runs (109 atoms): 23 to 54 s each on one H200.", "HSE06 search for a lower electronic state in our DFT code, in which at least one calculation stopped for want of memory (109 atoms): 9,579 s on 16 vCPUs (Intel Xeon).", "HSE06 search for a lower electronic state in our DFT code (109 atoms): 205 s on one H100.", "screened hybrid single point with a search for a lower electronic state in our DFT code (109 atoms): 168 s on one H100.", "r²SCAN+rVV10 spin–orbit single point with a search for a lower electronic state in our DFT code (109 atoms): 26 s on one H100."]}